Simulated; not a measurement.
{"material": "amorphous SiO₂/largely crystalline HfO₂ with an oxide layer of 50% Na and 50% Ti", "family": "dipole layers between amorphous silica and largely crystalline hafnia", "design": {"dopant": "Ti", "codopant": "Na", "share": 50}, "added_cations_1e14_per_cm2": {"Na": 3.63, "Ti": 3.63}, "method": "Learned potentials made this structure. NEP89 quenched the two films, and PET-MAD relaxed them, and then, with every mass set to 25 u, melted the middle of the stack at 5000 K, held it at 3200 K for 4.5 ps, cooled it to 1400 K in 9 ps and then to 100 K, and relaxed it. r²SCAN at 500 eV (PAW, Γ point, dipole correction) then relaxed it for up to 12 steps, towards 0.12 eV/Å. Atoms tagged 0 stayed where the potentials put them, and those tagged 2 moved as one body. The undoped stacks' and crystalline oxides' values were calculated beforehand in the DFT code, with the same PAW files. A threshold shift is the vacuum step of a blank, which is the same stack with a layer of HfO₂, less this stack's.", "check_against_measurements": "This method missed its check: for six elements, differences between mean shifts were 0.32 V off, where 0.25 was allowed and predicting no change gives 0.44. That supports a large change's direction, and not its size. The other quantities are unchecked. No measured shift was compared for Na. Measured with Ti alone, in other stacks: about +0.25 V for 1 nm of its oxide (Maeng et al., Applied Physics Letters 96, 082905, 2010).", "limits": "There is no silicon channel, gate metal or fixed charge, and the layer was put at the interface by hand. The potentials have no explicit long-range electrostatics. PET-MAD's energies favour large dipoles more than r²SCAN's do, so it probably exaggerates differences between layers. The slab's free faces can set its gap. The melt's height is fixed by an assumed volume for each oxide, which the added thickness mostly repeats.", "note": "This is one small glass. Its step scatters from glass to glass by 0.6 to 1.2 V, depending on the layer, so only the mean of many is a prediction. A state's shares are as the DFT code divides it among the atoms, and another division would give other shares.", "zero_of_the_shifts": "The blank only adds HfO₂ to HfO₂, which should shift nothing, yet its vacuum step lies 0.26 ± 0.05 V from that of the stack with no layer, for an unknown cause. So the zero of these shifts is unsure by about that much, and those from the blank were mostly more negative than the measured ones.", "threshold_shift_of_all_cells_V": {"mean": -0.97, "standard_error": 0.075, "cells": 127, "mean_from_the_stack_with_no_layer": -0.704}, "r2SCAN": {"vacuum_step_hafnia_less_silica_eV": -0.707, "slab_gap_eV": 3.475, "highest_filled_state_shares": {"Si": 0.0, "O": 0.93, "Hf": 0.05, "Ti": 0.01, "Na": 0.0}, "lowest_empty_state_shares": {"Si": 0.0, "O": 0.21, "Hf": 0.05, "Ti": 0.74, "Na": 0.0}, "threshold_shift_V": -0.898, "largest_force_left_eV_per_angstrom": 0.117, "dopants": {"Na": {"effective_coordination_number": 3.65, "oxygen_bond_angstrom": 2.307, "share_of_its_oxygens_on_Si": 0.47, "share_of_its_oxygens_on_Hf": 0.73}, "Ti": {"effective_coordination_number": 4.62, "oxygen_bond_angstrom": 1.9, "share_of_its_oxygens_on_Si": 0.32, "share_of_its_oxygens_on_Hf": 0.68}}, "Si_O_Si_bridges": 42, "oxygens_on_one_Si": 12, "O_O_bonds": 0}, "structure_from_the_learned_potentials": {"cell_angstrom": [10.5, 10.5, 29.0], "elements": "Si Si O O Si O O Si O Si Si Si O O O O Si Si O O O O Si O O O O O Si O Si O O O O O Si O Si O Si O O O O O O O O O Si O Si Si Si Si O Si O O O O O Si Si O O O O O O Si O Hf O Hf O O O O O O O O O Hf O Hf Hf O O O O O O Hf Hf O Hf Hf O O O O O O Hf Hf O Hf Hf Hf O O Hf O Hf O O Hf O Hf O O Hf Hf O Hf O O O O O O Hf O O O O Hf O Hf O O Ti O O Ti O O Ti O O Na Ti O O Na Na O O Na", "tags": "011000010001101000101101010110100101011010111000000101110001111011010101222121111121211212211212111121122221112122212222222212112221112211221111111111111111111111", "positions_angstrom": [[4.136, 7.156, 6.697], [6.827, 9.505, 12.56], [7.561, 2.066, 11.166], [8.192, 3.64, 9.015], [0.783, 10.255, 6.349], [3.46, 0.611, 9.381], [5.888, 6.121, 8.915], [5.04, 7.009, 12.276], [10.328, 5.417, 8.293], [1.398, 2.364, 6.842], [1.23, 7.497, 6.268], [0.406, 6.523, 14.723], [7.857, 9.65, 13.791], [1.045, 3.868, 6.418], [2.504, 2.779, 10.287], [9.166, 0.664, 9.214], [3.33, 0.616, 7.773], [4.938, 7.411, 9.312], [0.267, 4.972, 15.17], [4.761, 0.127, 7.234], [5.682, 2.961, 12.93], [1.563, 7.19, 15.7], [5.347, 4.935, 7.893], [3.096, 0.847, 12.022], [4.253, 4.158, 8.802], [4.135, 6.283, 13.387], [7.31, 9.97, 7.45], [1.187, 6.81, 10.457], [8.944, 7.96, 11.172], [4.71, 5.647, 6.577], [8.471, 3.256, 10.569], [0.608, 2.029, 8.223], [0.932, 1.259, 5.713], [1.014, 0.632, 10.456], [3.703, 7.352, 8.255], [3.925, 4.565, 11.416], [5.804, 9.42, 7.518], [5.096, 2.346, 10.497], [7.648, 5.542, 12.571], [8.168, 1.87, 7.068], [10.469, 1.525, 9.603], [9.794, 10.191, 6.945], [5.009, 4.327, 15.145], [6.01, 0.367, 12.215], [10.33, 8.583, 11.785], [0.265, 6.257, 5.824], [1.03, 7.616, 7.897], [5.348, 8.243, 6.45], [2.071, 10.156, 7.367], [5.714, 8.797, 9.022], [7.937, 3.423, 7.441], [10.006, 2.699, 10.626], [8.584, 0.428, 7.692], [2.552, 1.183, 10.569], [3.969, 3.507, 10.236], [1.144, 7.573, 11.949], [6.418, 3.913, 7.265], [10.377, 4.962, 6.731], [2.784, 7.264, 5.84], [4.415, 7.374, 10.826], [8.552, 6.84, 12.273], [8.382, 4.431, 11.653], [7.073, 3.078, 15.788], [0.256, 6.779, 9.062], [6.043, 1.928, 11.753], [7.767, 9.081, 11.25], [2.973, 2.084, 7.144], [9.332, 7.422, 9.67], [0.846, 8.879, 5.497], [2.307, 8.547, 12.507], [8.918, 4.305, 6.486], [6.629, 4.609, 15.464], [3.683, 0.392, 23.438], [10.302, 7.389, 21.975], [6.169, 2.14, 21.675], [3.513, 5.532, 19.311], [6.166, 5.639, 21.682], [6.732, 8.071, 16.231], [6.764, 5.522, 16.752], [2.481, 0.466, 19.288], [9.604, 8.424, 17.512], [7.084, 9.349, 18.695], [0.917, 9.138, 21.683], [1.953, 2.588, 16.176], [0.915, 5.64, 21.688], [8.374, 8.852, 15.631], [4.532, 2.044, 17.538], [2.39, 2.14, 23.067], [0.269, 3.909, 16.936], [8.931, 3.888, 23.444], [8.892, 2.145, 21.479], [3.04, 3.397, 13.855], [3.817, 0.654, 14.894], [3.645, 2.147, 21.483], [5.02, 0.496, 19.75], [10.302, 3.89, 21.972], [3.454, 2.208, 19.268], [8.945, 3.933, 17.914], [9.338, 2.191, 19.305], [3.846, 2.461, 15.631], [6.167, 9.139, 21.68], [6.691, 0.44, 16.34], [7.678, 6.746, 19.017], [3.643, 9.138, 21.486], [3.68, 3.889, 23.441], [8.889, 5.639, 21.487], [2.388, 5.638, 23.072], [8.917, 8.963, 19.352], [2.24, 7.697, 18.709], [3.455, 9.23, 19.346], [2.388, 9.138, 23.07], [0.628, 0.882, 16.218], [8.931, 0.392, 23.434], [8.93, 7.39, 23.445], [7.638, 9.138, 23.068], [4.707, 9.25, 17.758], [10.306, 0.39, 21.966], [6.49, 3.888, 23.493], [3.64, 5.639, 21.485], [7.639, 2.14, 23.064], [3.68, 7.389, 23.44], [5.055, 0.39, 21.969], [6.492, 0.392, 23.493], [1.24, 3.888, 23.499], [9.346, 5.649, 19.195], [7.637, 5.638, 23.07], [4.428, 6.022, 17.684], [6.079, 7.235, 17.906], [1.242, 0.391, 23.493], [1.24, 7.392, 23.503], [6.489, 7.39, 23.496], [9.607, 7.472, 14.904], [9.79, 0.242, 19.798], [4.773, 7.419, 19.825], [5.052, 3.889, 21.968], [8.892, 9.136, 21.485], [4.757, 3.955, 19.832], [10.175, 3.923, 19.977], [0.918, 2.141, 21.68], [5.052, 7.387, 21.969], [0.276, 5.846, 17.779], [2.674, 10.257, 13.554], [10.139, 7.421, 19.906], [9.229, 0.141, 16.142], [8.047, 1.71, 16.462], [2.394, 3.914, 18.76], [0.989, 0.462, 14.18], [5.934, 0.126, 18.034], [1.368, 9.621, 16.88], [9.773, 2.504, 15.697], [0.956, 7.898, 17.35], [0.273, 1.972, 17.982], [6.192, 5.88, 11.972], [0.757, 3.409, 13.653], [4.362, 4.328, 13.195], [5.691, 8.379, 12.873], [0.862, 6.476, 13.129], [3.734, 6.46, 15.588], [6.354, 3.743, 18.209], [7.635, 1.666, 18.322], [7.439, 5.156, 14.126], [9.734, 0.126, 12.694]]}, "structure_after_r2SCAN": {"cell_angstrom": [10.5, 10.5, 29.0], "elements": "Si Si O O Si O O Si O Si Si Si O O O O Si Si O O O O Si O O O O O Si O Si O O O O O Si O Si O Si O O O O O O O O O Si O Si Si Si Si O Si O O O O O Si Si O O O O O O Si O Hf O Hf O O O O O O O O O Hf O Hf Hf O O O O O O Hf Hf O Hf Hf O O O O O O Hf Hf O Hf Hf Hf O O Hf O Hf O O Hf O Hf O O Hf Hf O Hf O O O O O O Hf O O O O Hf O Hf O O Ti O O Ti O O Ti O O Na Ti O O Na Na O O Na", "tags": "011000010001101000101101010110100101011010111000000101110001111011010101222121111121211212211212111121122221112122212222222212112221112211221111111111111111111111", "positions_angstrom": [[4.136, 7.156, 6.697], [6.967, 9.572, 12.458], [7.625, 2.153, 11.203], [8.192, 3.64, 9.015], [0.783, 10.255, 6.349], [3.46, 0.611, 9.381], [5.888, 6.121, 8.915], [5.157, 7.068, 12.243], [10.328, 5.417, 8.293], [1.398, 2.364, 6.842], [1.23, 7.497, 6.268], [0.581, 6.549, 14.653], [8.056, 9.697, 13.635], [1.045, 3.868, 6.418], [2.549, 2.803, 10.311], [9.166, 0.664, 9.214], [3.33, 0.616, 7.773], [4.938, 7.411, 9.312], [0.627, 4.991, 15.109], [4.761, 0.127, 7.234], [5.722, 2.937, 12.948], [1.669, 7.352, 15.612], [5.347, 4.935, 7.893], [3.144, 0.881, 12.01], [4.253, 4.158, 8.802], [4.261, 6.372, 13.37], [7.31, 9.97, 7.45], [1.214, 6.765, 10.411], [9.044, 8.066, 11.097], [4.71, 5.647, 6.577], [8.536, 3.306, 10.558], [0.608, 2.029, 8.223], [0.932, 1.259, 5.713], [1.03, 0.653, 10.465], [3.703, 7.352, 8.255], [4.038, 4.602, 11.4], [5.804, 9.42, 7.518], [5.16, 2.369, 10.473], [7.778, 5.644, 12.484], [8.168, 1.87, 7.068], [10.473, 1.521, 9.602], [9.794, 10.191, 6.945], [5.277, 4.374, 15.066], [6.079, 0.392, 12.144], [10.457, 8.63, 11.7], [0.265, 6.257, 5.824], [1.03, 7.616, 7.897], [5.348, 8.243, 6.45], [2.071, 10.156, 7.367], [5.714, 8.797, 9.022], [7.937, 3.423, 7.441], [10.055, 2.728, 10.594], [8.584, 0.428, 7.692], [2.568, 1.203, 10.568], [4.017, 3.517, 10.246], [1.252, 7.587, 11.863], [6.418, 3.913, 7.265], [10.377, 4.962, 6.731], [2.784, 7.264, 5.84], [4.453, 7.382, 10.826], [8.633, 6.959, 12.189], [8.504, 4.542, 11.565], [7.421, 3.134, 15.551], [0.256, 6.779, 9.062], [6.103, 1.959, 11.734], [7.859, 9.172, 11.119], [2.973, 2.084, 7.144], [9.37, 7.489, 9.605], [0.846, 8.879, 5.497], [2.472, 8.531, 12.326], [8.918, 4.305, 6.486], [6.893, 4.656, 15.36], [3.982, 0.455, 23.111], [10.602, 7.453, 21.647], [6.468, 2.204, 21.347], [3.7, 5.668, 18.999], [6.465, 5.702, 21.354], [6.913, 8.055, 15.966], [7.077, 5.515, 16.688], [2.762, 0.588, 19.117], [9.817, 8.422, 17.247], [7.3, 9.408, 18.325], [1.216, 9.201, 21.355], [2.328, 2.396, 16.05], [1.214, 5.704, 21.36], [8.571, 8.858, 15.468], [4.905, 2.019, 17.28], [2.689, 2.204, 22.739], [0.709, 3.902, 16.865], [9.23, 3.952, 23.116], [9.191, 2.208, 21.152], [3.195, 3.501, 13.843], [4.21, 0.591, 14.698], [3.944, 2.21, 21.155], [5.298, 0.528, 19.436], [10.601, 3.953, 21.644], [3.753, 2.289, 18.976], [9.275, 4.001, 17.662], [9.589, 2.234, 19.05], [4.18, 2.402, 15.392], [6.466, 9.202, 21.352], [7.017, 0.448, 16.035], [7.978, 6.931, 18.841], [3.942, 9.201, 21.158], [3.98, 3.953, 23.114], [9.188, 5.702, 21.159], [2.688, 5.702, 22.744], [9.083, 8.984, 19.074], [2.57, 7.539, 18.658], [3.639, 9.305, 19.02], [2.687, 9.202, 22.742], [0.967, 0.775, 16.215], [9.23, 0.456, 23.106], [9.229, 7.453, 23.117], [7.937, 9.201, 22.74], [4.867, 9.328, 17.422], [10.605, 0.453, 21.639], [6.789, 3.952, 23.165], [3.939, 5.702, 21.157], [7.938, 2.204, 22.736], [3.979, 7.452, 23.112], [5.354, 0.454, 21.641], [6.791, 0.455, 23.165], [1.539, 3.951, 23.171], [9.583, 5.692, 18.923], [7.936, 5.702, 22.742], [4.679, 6.1, 17.412], [6.339, 7.286, 17.698], [1.542, 0.454, 23.165], [1.539, 7.455, 23.175], [6.788, 7.454, 23.168], [9.707, 7.393, 14.747], [9.995, 0.274, 19.48], [5.094, 7.516, 19.509], [5.351, 3.953, 21.64], [9.191, 9.199, 21.157], [4.977, 3.998, 19.522], [10.499, 3.984, 19.666], [1.217, 2.205, 21.352], [5.351, 7.451, 21.641], [0.614, 5.873, 17.62], [3.01, 10.134, 13.463], [10.469, 7.51, 19.539], [9.552, 0.117, 15.953], [8.392, 1.728, 16.175], [2.638, 3.995, 18.327], [1.364, 0.212, 14.24], [6.114, 0.176, 17.668], [1.726, 9.594, 17.137], [10.175, 2.45, 15.551], [1.143, 7.844, 17.378], [0.62, 1.997, 17.86], [6.291, 5.927, 11.929], [0.94, 3.353, 13.641], [4.503, 4.426, 13.175], [5.821, 8.448, 12.789], [1.015, 6.514, 13.059], [3.829, 6.592, 15.486], [6.621, 3.668, 17.98], [7.946, 1.732, 18.001], [7.643, 5.267, 14.034], [10.058, 0.08, 12.831]]}, "run_times": ["melt and quench of 2 cells with the learned potential PET-MAD, 64 runs (162 atoms): 1,758 to 5,861 s each on 4 vCPUs (AMD EPYC, Intel Xeon).", "r²SCAN relaxation, 127 runs (162 atoms): 90 to 885 s each on 16 vCPUs (AMD EPYC, Intel Xeon).", "HSE06 single point, 4 runs (162 atoms): 445 to 780 s each on 16 vCPUs (AMD EPYC, Intel Xeon)."]}